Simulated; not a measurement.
{"formula": "LaMg2Cu2", "space_group": "I4/mmm", "property": "Bader charges", "method": {"name": "r²SCAN, with Bader's analysis of the density", "program": "our DFT code", "known_error": "In our tests on over 100 crystals, our DFT code's and VASP's mean charges of an element differed by 0.01 e in the median, and by about 0.3 e at most, in perchlorates, where our DFT code's match a calculation with all the electrons."}, "notes": ["A Bader charge is not an oxidation state: in a salt it's usually smaller, and in an alloy it also counts how the atoms share the space.", "Our own script averages the atoms' charges, and gives any maximum of the density on a bond between two like atoms of a non-metal or metalloid to those atoms.", "Electrons between the atoms, as in an electride, count as an atom's unless the density has a maximum there."], "structure": {"cell": {"a": 4.147, "c": 12.248}, "sites": [["La", "2a", 0, 0, 0], ["Mg", "4d", 0, 0.5, 0.25], ["Cu", "4e", 0, 0, 0.3987]], "relaxed_in": "r²SCAN", "starting_structure": "a calculated one from the Alexandria database"}, "values": {"mean_charges_e": {"La": 1.41, "Mg": 1.28, "Cu": -1.98}, "mean_basin_volumes_Å3": {"La": 24.4, "Mg": 8.9, "Cu": 31.6}}, "ground_state": {"method": "r²SCAN", "program": "our DFT code", "energy_above_hull_meV_per_atom": 35, "magnetic_order": "none"}, "notes_on_the_results": {"notes": ["The remaining notes are on the crystal's structure and ground state.", "Another structure of this formula, one from Alexandria in space group C2/m, lies 23 meV per atom below the crystal."]}, "run_times": {"this_property": ["Our DFT code, r²SCAN single point with Bader charges (5 atoms, 800 k-points): 12 s on 4 vCPUs (AMD EPYC)."]}}